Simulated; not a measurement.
{"formula": "Rb3Ce2US6", "space_group": "C2/m", "property": "refractive index and optical absorption", "method": {"name": "r²SCAN+rVV10 by independent particles, moved to HSE06's gap, without excitons, local fields, phonons or spin–orbit coupling", "program": "dft", "known_error": "We have no test on magnets, and in our tests on 54 other crystals with direct gaps over 1.2 eV, it missed the refractive index measured below the gap by 3% on average."}, "notes": ["Spin–orbit coupling, which is left out, splits a partly filled f shell, and may change the gap and this spectrum markedly.", "The onsets share the error of HSE06's gap. We have no test on such magnets, and in our tests on four magnetic dioxides of actinides HSE06 missed the measured gap by 0.3 eV on average.", "The remaining notes are on the crystal's structure and ground state.", "r²SCAN leaves the 4f electron of trivalent Ce at the Fermi level, which can make an insulator a metal. A partly filled 4f shell has several states in r²SCAN, and a calculation can end in one that is up to 0.1 eV per atom above the lowest.", "A partly filled 5f shell has several states in r²SCAN, and a calculation can end in one that is up to 0.1 eV per atom above the lowest, with another gap and another ranking of the magnetic orders.", "The ground state's moments on uranium are the spins alone, without the orbital moments that spin–orbit coupling brings. The real moments on uranium, and their order, may be quite different, or they may vanish.", "r²SCAN puts the filled 5f levels of uranium too high and the empty ones too low, so the real gap may be much wider than r²SCAN's.", "With spin–orbit coupling a gap in r²SCAN+rVV10 is usually too narrow, so it needn't be nearer the real one than the gap without.", "r²SCAN+rVV10 can choose the wrong magnetic order, or give one to a crystal that really has none."], "caution": "Some of these results are doubtful; see the notes after them.", "structure": {"cell": {"a": 7.311, "b": 12.663, "c": 7.984, "beta": 107.79}, "sites": [["Rb", "2a", 0, 0, 0], ["Rb", "4g", 0, 0.3322, 0], ["Ce", "4h", 0, 0.1667, 0.5], ["U", "2d", 0, 0.5, 0.5], ["S", "4i", 0.237, 0, 0.6991], ["S", "8j", 0.2306, 0.3355, 0.6985]], "relaxed_in": "r²SCAN+rVV10", "starting_structure": "a calculated one from the Alexandria database"}, "values": {"refractive_index_at_long_wavelengths": 2.33, "electronic_permittivity": 5.44, "refractive_index_at_589_nm": 2.03, "refractive_index_at_589_nm_by_polarisation": {"at 34° from b": 1.94, "at 33° from a": 2.07, "nearly perpendicular to the ab plane": 2.12}, "birefringence_at_long_wavelengths": 0.371, "birefringence_at_589_nm": 0.183, "abbe_number": null, "onset_of_direct_absorption_at_1_per_μm_eV": 1.22, "onset_above_band_gap_eV": 0.0, "onset_of_direct_absorption_at_10_per_μm_eV": 1.39, "direct_absorption_at_589_nm_per_μm": 7.1, "efficiency_of_an_ideal_solar_cell_0.5_μm_thick_by_direct_absorption_percent": 32.3}, "ground_state": {"method": "r²SCAN+rVV10", "program": "dft", "energy_above_hull_meV_per_atom": 0, "magnetic_order": "antiferromagnetic", "kind_of_order_is_decided_in_this_method": false}, "notes_on_the_results": {"notes": ["Every transition is moved up by 0.75 eV, which makes the least direct gap 1.22 eV, as in HSE06. That is also its band gap, to within 0.02 eV.", "The transition across r²SCAN+rVV10's least direct gap is weak: its Kane energy 2|p|²/m is 0.07 eV, as a mean over polarisations. The first transition at that point whose mean Kane energy is 1 eV or more lies 2.78 eV higher.", "The polarisations' onsets lie close together: their spread, from where one reaches 1 per μm to where all do, is 0.08 eV.", "Up to 8 eV, the mean ε₂, smoothed by 0.1 eV, has peaks of 3.5 at 1.4 eV and 5.0 at 5.1 eV.", "Light of 589 nm lies above the direct gap, so the index there is the real part of a complex one, which we haven't tested and which can change fast with the wavelength. The mean index rises by 0.0406 from 656 to 486 nm, for an Abbe number of 25.3, which doesn't count, since the crystal absorbs at or near those wavelengths.", "Sunlight (AM1.5G) offers 39.3 mA/cm² above the band gap of 1.21 eV, of which a film 500 nm thick on a mirror, with no reflection at its front, absorbs 38.2. With only the radiative loss of a perfect absorber with that gap, a film's efficiency would be 32.3%. That is as uncertain as the absorption near the edge.", "The shift exceeds the gap that it corrects, so the strength of the absorption near the edge is uncertain. Where that absorption is strong, the index is uncertain too, even at long wavelengths. In a magnet one shift for all transitions is crude, and those within an ion's own shell, which colour many such crystals, are missing. Its magnetic order, with its orbitals, has less symmetry than the given structure, and so adds to any difference between polarisations. Domains, or warmth, would average that part out. With uranium, spin–orbit coupling could lower the edge by anything from almost nothing to about 1.2 eV, and no value from this spectrum is corrected for that. If p, d or f levels of uranium form a band edge, spin–orbit coupling mixes them, which can brighten a weak or forbidden transition, though not one that parity forbids. r²SCAN+rVV10 misplaces the f levels of Ce and uranium, so the transitions from or to them are unreliable.", "The remaining notes are on the crystal's structure and ground state.", "The magnetic order is undecided, since the lowest states are too close to rank with confidence."]}, "run_times": {"this_property": ["HSE06 single point with band energies (24 atoms, 18 k-points, bands at 6 k-points, spin-polarised): 60 min on 32 vCPUs (Intel Xeon).", "PBEsol+U single point, with its SCF unconverged (24 atoms, 4 k-points, spin-polarised): 9.4 min on 4 vCPUs (Intel Xeon).", "PBEsol+U single point, 2 runs (24 atoms, 4 k-points, spin-polarised): 58 s to 12 min each on 4 vCPUs (Intel Xeon).", "PBEsol+U search for the lowest filling of the orbitals (24 atoms, 4 k-points, spin-polarised, light settings): 7.9 min on 4 vCPUs (Intel Xeon).", "HSE06 single point with band energies, with its SCF unconverged, 2 runs (24 atoms, 18 k-points, bands at 6 k-points, spin-polarised): 7.0 to 19 min each on 32 vCPUs (Intel Xeon).", "r²SCAN+rVV10 single point with independent-particle optics, with its SCF unconverged, 4 runs (24 atoms, 75 k-points, spin-polarised): from 5.2 min (1 k-point for the optics, 103 empty bands) to 33 min (196 empty bands) on 16 vCPUs, summing to 54 min.", "r²SCAN+rVV10 single point with independent-particle optics, 2 runs (24 atoms, 75 k-points, spin-polarised): 28 min (1 k-point for the optics, 103 empty bands) and 86 min (196 empty bands, k·p interpolation between the k-points) on 32 vCPUs.", "Together these used 123 vCPU-hours."]}}